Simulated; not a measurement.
{"formula": "Zr3Fe8Al", "space_group": "P3m1", "property": "plasma frequency and Fermi velocity", "method": {"name": "r²SCAN", "program": "The DFT code and BoltzTraP2 26.3.1", "known_error": "In our tests on 28 metals, its plasma frequencies missed the measured ones by 13% in the median and were mostly too high, most of all in the magnets Fe and FeSn, at 1.7 and 2.6 times the measured."}, "notes": ["BoltzTraP2 interpolated the bands from 348 irreducible k-points. The sums over the Fermi surface are at 300 K, without spin–orbit coupling. The plasma frequency is Drude's, unscreened. All electrons are taken to have one mean free path λ, which isn't calculated. Correlations that make electrons heavier are left out.", "These are the figures of the magnetic order that is given, and can change much with that order.", "The remaining notes are on the crystal's structure and ground state.", "r²SCAN puts the magnetic metals Cr, Fe and Co too low in energy beside many of their compounds, so one that has been made can seem unstable, most of all where that element is among its competing phases.", "r²SCAN can give a metal moments that are too large, or that the real one lacks, and can choose the wrong order."], "caution": "The crystal's structure or ground state is in some doubt; see the notes after the results.", "values": {"plasma_frequency_eV": 2.22, "rms_fermi_velocity_1e5_m_per_s": 2.51, "resistivity_times_mean_free_path_1e-16_ohm_m2": 28.3, "lowest_plasma_frequency_eV": 2.14, "highest_plasma_frequency_eV": 2.26, "resistivity_times_mean_free_path_along_best_axis_1e-16_ohm_m2": 27.7, "resistivity_times_mean_free_path_along_worst_axis_1e-16_ohm_m2": 28.6, "spin_polarisation_of_current_percent": 41}, "structure": {"cell": {"a": 4.961, "c": 8.084}, "sites": [["Zr", "1a", 0, 0, 0], ["Zr", "1a", 0, 0, 0.3841], ["Zr", "1b", "1/3", "2/3", 0.5193], ["Fe", "1c", "2/3", "1/3", 0.4444], ["Fe", "1c", "2/3", "1/3", 0.9435], ["Fe", "3d", 0.4982, 0.5018, 0.193], ["Fe", "3d", 0.8331, 0.1669, 0.698], ["Al", "1b", "1/3", "2/3", 0.8887]], "relaxed_in": "r²SCAN", "starting_structure": "a guess, made by putting other elements into another crystal's structure, and relaxing or resizing it with learned potentials"}, "ground_state": {"method": "r²SCAN", "program": "dft", "energy_above_hull_meV_per_atom": 30, "magnetic_order": "ferrimagnetic"}, "notes_on_the_results": {"notes": ["The plasma frequency is 2.26 eV in the ab plane and 2.14 along c, with a root mean square of 2.22.", "The resistivity times λ is 28.6 × 10⁻¹⁶ Ω m² in the ab plane and 27.7 along c, with a harmonic mean of 28.3.", "The mean plasma frequency is 1.86 eV for the majority spin and 1.21 eV for the minority spin, which add in squares. In these sums the two spins have 0.20 and 0.23 states per eV and atom, with root-mean-square velocities of 3.07 and 1.88 × 10⁵ m/s. With one relaxation time, the current's spin polarisation is 41%, in favour of the majority spin.", "The remaining notes are on the crystal's structure and ground state.", "Another structure of this formula, one from the Materials Project in space group R3m, lies 17 meV per atom below the crystal."]}, "run_times": {"this_property": ["r²SCAN single point with band energies, 5 runs (12 atoms, 600 k-points, spin-polarised): from 18 s (bands at 54 k-points) to 2.4 min (bands at 320 k-points) on 16 vCPUs, summing to 4.5 min.", "BoltzTraP2, band interpolation and Boltzmann transport, 3 runs (12 atoms): from 5 s (16 bands, 54 irreducible k-points) to 5 s (17 bands, 348 irreducible k-points) on 4 vCPUs (Intel Xeon), summing to 15 s.", "Together these used 74 vCPU-minutes."]}}